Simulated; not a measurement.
{"series": "recombinative desorption, as the site changes (reaction: Cl* + H* → HCl(g); crystal: Si; face: (001)-2×1; cover of the other sites: none; strain: strained by +3.0% in its plane)", "what_changes": "the site", "about": "These values are gathered from the members' own records, and the series may have further members that aren't given here. A pair of members is compared in the methods that have both. The methods disagree on it if two put it in opposite orders, each by more than any stated margin, and it's otherwise too close to tell if one is within that margin. Signs are counted likewise. A percentage is null where the mean size is within the margin. Agreement between methods doesn't show that they're right.", "quantities": [{"quantity": "the largest rise on the whole way from the reactants to the products, any desorption included, in eV", "methods_and_checks": ["Plane-wave PAW DFT on slabs in the DFT code, with no zero-point terms. A learned potential proposed the structures, r²SCAN+rVV10 converged them, and any other method is a single point on those. This sort of step missed our check against measurements. Against 6 measured barriers to the desorption of H₂ from Si, Ge and diamond, and of HCl and HBr from Ge, with zero-point terms added and the lowest of our mechanisms for each, r²SCAN+rVV10 was off by 0.33 eV on average (15% of their mean size), and too high in 4. On the same structures the error was 0.34 eV (15%) in HSE06-D3(BJ), 0.43 eV (19%) in rev-vdW-DF2, 0.49 eV (21%) in RPBE. Of 8 differences over 0.3 eV between those cases, r²SCAN+rVV10 had the right sign in 8, and was off by 0.63 eV (39%) on average. Most of the references rest on desorption peaks with an assumed prefactor, and are uncertain by about 15%. The largest misses, on diamond, are each for one mechanism. RPBE has no dispersion term, so can put a state that dispersion binds, as it does a large adsorbed molecule, far too high. The methods' agreement is therefore also counted without it."], "members": [{"member": "at neighbouring atoms of two dimers in one row (Si–Cl and Si–H)", "note": "Its own record lists a doubt. In one of its states a bare dimer is flat, and the methods disagree on what that costs.", "r²SCAN+rVV10": 2.87, "HSE06-D3(BJ)": 2.81, "rev-vdW-DF2": 2.58, "RPBE": 2.32}, {"member": "at the two atoms of one dimer (Si–Cl and Si–H)", "note": "No saddle was found. Its own record lists a doubt. In one of its states a bare dimer is flat, and the methods disagree on what that costs.", "r²SCAN+rVV10": 2.94, "HSE06-D3(BJ)": 2.92, "rev-vdW-DF2": 2.79, "RPBE": 2.49}], "agreement": {"margin": 0.03, "all methods but RPBE": {"on_each_member's_sign": {"agree": 2, "disagree": 0}, "on_each_pair's_order": {"agree": 1, "disagree": 0}}, "all methods": {"on_each_member's_sign": {"agree": 2, "disagree": 0}, "on_each_pair's_order": {"agree": 1, "disagree": 0}}, "HSE06-D3(BJ) against r²SCAN+rVV10": {"on_each_member's_sign": {"agree": 2, "disagree": 0}, "on_each_pair's_order": {"agree": 1, "disagree": 0}, "mean_difference": -0.04, "mean_absolute_difference_as_percent_of_the_mean_size": 1.4, "mean_absolute_difference_in_changes_between_members_as_percent_of_their_mean_size": 57.1}, "rev-vdW-DF2 against r²SCAN+rVV10": {"on_each_member's_sign": {"agree": 2, "disagree": 0}, "on_each_pair's_order": {"agree": 1, "disagree": 0}, "mean_difference": -0.22, "mean_absolute_difference_as_percent_of_the_mean_size": 7.6, "mean_absolute_difference_in_changes_between_members_as_percent_of_their_mean_size": 200.0}, "RPBE against r²SCAN+rVV10": {"on_each_member's_sign": {"agree": 2, "disagree": 0}, "on_each_pair's_order": {"agree": 1, "disagree": 0}, "mean_difference": -0.5, "mean_absolute_difference_as_percent_of_the_mean_size": 17.2, "mean_absolute_difference_in_changes_between_members_as_percent_of_their_mean_size": 142.9}}}, {"quantity": "the reaction energy, in eV", "methods_and_checks": ["Plane-wave PAW DFT on slabs in the DFT code, with no zero-point terms. A learned potential proposed the structures, r²SCAN+rVV10 converged them, and any other method is a single point on those. This sort of step missed our check against measurements. Against 6 measured barriers to the desorption of H₂ from Si, Ge and diamond, and of HCl and HBr from Ge, with zero-point terms added and the lowest of our mechanisms for each, r²SCAN+rVV10 was off by 0.33 eV on average (15% of their mean size), and too high in 4. On the same structures the error was 0.34 eV (15%) in HSE06-D3(BJ), 0.43 eV (19%) in rev-vdW-DF2, 0.49 eV (21%) in RPBE. Of 8 differences over 0.3 eV between those cases, r²SCAN+rVV10 had the right sign in 8, and was off by 0.63 eV (39%) on average. Most of the references rest on desorption peaks with an assumed prefactor, and are uncertain by about 15%. The largest misses, on diamond, are each for one mechanism. RPBE has no dispersion term, so can put a state that dispersion binds, as it does a large adsorbed molecule, far too high. The methods' agreement is therefore also counted without it."], "members": [{"member": "at neighbouring atoms of two dimers in one row (Si–Cl and Si–H)", "note": "Its own record lists a doubt. In one of its states a bare dimer is flat, and the methods disagree on what that costs.", "r²SCAN+rVV10": 2.87, "HSE06-D3(BJ)": 2.81, "rev-vdW-DF2": 2.58, "RPBE": 2.32}, {"member": "at the two atoms of one dimer (Si–Cl and Si–H)", "note": "Its own record lists a doubt. In one of its states a bare dimer is flat, and the methods disagree on what that costs.", "r²SCAN+rVV10": 2.94, "HSE06-D3(BJ)": 2.92, "rev-vdW-DF2": 2.79, "RPBE": 2.49}], "agreement": {"margin": 0.03, "all methods but RPBE": {"on_each_member's_sign": {"agree": 2, "disagree": 0}, "on_each_pair's_order": {"agree": 1, "disagree": 0}}, "all methods": {"on_each_member's_sign": {"agree": 2, "disagree": 0}, "on_each_pair's_order": {"agree": 1, "disagree": 0}}, "HSE06-D3(BJ) against r²SCAN+rVV10": {"on_each_member's_sign": {"agree": 2, "disagree": 0}, "on_each_pair's_order": {"agree": 1, "disagree": 0}, "mean_difference": -0.04, "mean_absolute_difference_as_percent_of_the_mean_size": 1.4, "mean_absolute_difference_in_changes_between_members_as_percent_of_their_mean_size": 57.1}, "rev-vdW-DF2 against r²SCAN+rVV10": {"on_each_member's_sign": {"agree": 2, "disagree": 0}, "on_each_pair's_order": {"agree": 1, "disagree": 0}, "mean_difference": -0.22, "mean_absolute_difference_as_percent_of_the_mean_size": 7.6, "mean_absolute_difference_in_changes_between_members_as_percent_of_their_mean_size": 200.0}, "RPBE against r²SCAN+rVV10": {"on_each_member's_sign": {"agree": 2, "disagree": 0}, "on_each_pair's_order": {"agree": 1, "disagree": 0}, "mean_difference": -0.5, "mean_absolute_difference_as_percent_of_the_mean_size": 17.2, "mean_absolute_difference_in_changes_between_members_as_percent_of_their_mean_size": 142.9}}}]}